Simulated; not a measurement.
{"formula": "C12H12Cl3N2Sb", "space_group": "P-1", "property": "electric field gradients and quadrupole couplings", "method": {"name": "r²SCAN+rVV10", "program": "dft", "known_error": "In our tests on 74 crystals, 83 quadrupole couplings of various elements lay typically 10% from the measured ones, and within 25% four times in five, though small ones can be far off."}, "notes": ["The gradients are for atoms at rest. Vzz is the tensor's principal value of largest size. A coupling is the size of eQVzz/h, for the isotope's tabulated quadrupole moment Q (Stone, IAEA, INDC(NDS)-0833, 2021). A site's number counts its element's sites in the structure's order.", "Spin–orbit coupling is left out, which can move the gradients at and beside Sb. In our tests it moved some heavy elements' by next to nothing, and Bi's in Bi₂Se₃ by over half.", "Our tests had no ²H, and no ¹⁴N in a molecule. Where water or a CH₃, NH₃ or NH₄ group turns, a measured coupling is an average, and can be far smaller.", "The remaining notes are on the crystal's structure and ground state.", "The gap in r²SCAN+rVV10 is typically 20 to 30% too narrow, by our tests."], "caution": "Some of these results are doubtful; see the notes after them.", "values": {"sites": {"N1": {"Vzz_1e21_V_per_m2": -4.8, "asymmetry": 0.05, "isotope": "14N", "quadrupole_coupling_size_MHz": 2.37, "highest_NQR_line_MHz": 1.81}, "N2": {"Vzz_1e21_V_per_m2": -6.23, "asymmetry": 0.12, "isotope": "14N", "quadrupole_coupling_size_MHz": 3.08, "highest_NQR_line_MHz": 2.4}, "H1": {"Vzz_1e21_V_per_m2": 2.79, "asymmetry": 0.07, "isotope": "2H", "quadrupole_coupling_size_MHz": 0.193, "highest_NQR_line_MHz": 0.148}, "H2": {"Vzz_1e21_V_per_m2": 2.81, "asymmetry": 0.08, "isotope": "2H", "quadrupole_coupling_size_MHz": 0.194, "highest_NQR_line_MHz": 0.149}, "H3": {"Vzz_1e21_V_per_m2": 2.74, "asymmetry": 0.09, "isotope": "2H", "quadrupole_coupling_size_MHz": 0.19, "highest_NQR_line_MHz": 0.146}, "H4": {"Vzz_1e21_V_per_m2": 2.7, "asymmetry": 0.06, "isotope": "2H", "quadrupole_coupling_size_MHz": 0.186, "highest_NQR_line_MHz": 0.143}, "H5": {"Vzz_1e21_V_per_m2": 2.75, "asymmetry": 0.1, "isotope": "2H", "quadrupole_coupling_size_MHz": 0.19, "highest_NQR_line_MHz": 0.147}, "H6": {"Vzz_1e21_V_per_m2": 2.69, "asymmetry": 0.04, "isotope": "2H", "quadrupole_coupling_size_MHz": 0.186, "highest_NQR_line_MHz": 0.141}, "H7": {"Vzz_1e21_V_per_m2": 2.63, "asymmetry": 0.03, "isotope": "2H", "quadrupole_coupling_size_MHz": 0.182, "highest_NQR_line_MHz": 0.138}, "H8": {"Vzz_1e21_V_per_m2": 2.81, "asymmetry": 0.07, "isotope": "2H", "quadrupole_coupling_size_MHz": 0.194, "highest_NQR_line_MHz": 0.149}, "H9": {"Vzz_1e21_V_per_m2": 2.78, "asymmetry": 0.06, "isotope": "2H", "quadrupole_coupling_size_MHz": 0.192, "highest_NQR_line_MHz": 0.147}, "H10": {"Vzz_1e21_V_per_m2": 2.67, "asymmetry": 0.03, "isotope": "2H", "quadrupole_coupling_size_MHz": 0.185, "highest_NQR_line_MHz": 0.14}, "H11": {"Vzz_1e21_V_per_m2": 2.76, "asymmetry": 0.07, "isotope": "2H", "quadrupole_coupling_size_MHz": 0.191, "highest_NQR_line_MHz": 0.146}, "H12": {"Vzz_1e21_V_per_m2": 2.71, "asymmetry": 0.04, "isotope": "2H", "quadrupole_coupling_size_MHz": 0.187, "highest_NQR_line_MHz": 0.142}, "C1": {"Vzz_1e21_V_per_m2": 3.16, "asymmetry": 0.94}, "C2": {"Vzz_1e21_V_per_m2": 2.94, "asymmetry": 0.04}, "C3": {"Vzz_1e21_V_per_m2": 2.85, "asymmetry": 0.79}, "C4": {"Vzz_1e21_V_per_m2": 3.05, "asymmetry": 0.97}, "C5": {"Vzz_1e21_V_per_m2": 4.16, "asymmetry": 0.12}, "C6": {"Vzz_1e21_V_per_m2": 2.96, "asymmetry": 0.11}, "C7": {"Vzz_1e21_V_per_m2": 2.78, "asymmetry": 0.02}, "C8": {"Vzz_1e21_V_per_m2": -1.16, "asymmetry": 0.82}, "C9": {"Vzz_1e21_V_per_m2": -1.06, "asymmetry": 0.79}, "C10": {"Vzz_1e21_V_per_m2": 3.14, "asymmetry": 0.84}, "C11": {"Vzz_1e21_V_per_m2": 2.92, "asymmetry": 0.02}, "C12": {"Vzz_1e21_V_per_m2": 4.11, "asymmetry": 0.13}, "Sb": {"Vzz_1e21_V_per_m2": -16.0, "asymmetry": 0.48, "isotope": "121Sb", "quadrupole_coupling_size_MHz": 210, "highest_NQR_line_MHz": 60.4}, "Cl1": {"Vzz_1e21_V_per_m2": 15.2, "asymmetry": 0.11, "Vzz_axis": "towards a neighbouring Sb", "isotope": "35Cl", "quadrupole_coupling_size_MHz": 29.9, "highest_NQR_line_MHz": 15.0}, "Cl2": {"Vzz_1e21_V_per_m2": 6.34, "asymmetry": 0.19, "Vzz_axis": "along its bonds to H and Sb", "isotope": "35Cl", "quadrupole_coupling_size_MHz": 12.5, "highest_NQR_line_MHz": 6.3}, "Cl3": {"Vzz_1e21_V_per_m2": 20.2, "asymmetry": 0.04, "Vzz_axis": "towards a neighbouring Sb", "isotope": "35Cl", "quadrupole_coupling_size_MHz": 39.9, "highest_NQR_line_MHz": 20.0}}}, "structure": {"cell": {"a": 8.856, "b": 9.083, "c": 9.607, "alpha": 73.62, "beta": 74.04, "gamma": 76.96}, "sites": [["N", "2i", 0.0823, 0.0746, 0.2368], ["N", "2i", 0.2882, 0.2445, 0.7533], ["H", "2i", 0.0619, 0.4329, 0.2785], ["H", "2i", 0.1062, 0.7656, 0.6884], ["H", "2i", 0.1089, 0.3698, 0.8829], ["H", "2i", 0.2665, 0.5769, 0.8512], ["H", "2i", 0.2832, 0.9257, 0.1628], ["H", "2i", 0.3218, 0.419, 0.4012], ["H", "2i", 0.3186, 0.5247, 0.1294], ["H", "2i", 0.3454, 0.6735, 0.4157], ["H", "2i", 0.4685, 0.1125, 0.123], ["H", "2i", 0.4985, 0.2904, 0.3492], ["H", "2i", 0.4799, 0.1322, 0.624], ["H", "2i", 0.4903, 0.3859, 0.0854], ["C", "2i", 0.0212, 0.2132, 0.2689], ["C", "2i", 0.1153, 0.3229, 0.2491], ["C", "2i", 0.2305, 0.3655, 0.8167], ["C", "2i", 0.2401, 0.0395, 0.1868], ["C", "2i", 0.2788, 0.2903, 0.1937], ["C", "2i", 0.3184, 0.4802, 0.7987], ["C", "2i", 0.3414, 0.1439, 0.1643], ["C", "2i", 0.3821, 0.4086, 0.1692], ["C", "2i", 0.429, 0.4046, 0.3135], ["C", "2i", 0.438, 0.2319, 0.6732], ["C", "2i", 0.4661, 0.6584, 0.3496], ["C", "2i", 0.4737, 0.471, 0.7115], ["Sb", "2i", 0.0836, 0.0838, 0.783], ["Cl", "2i", 0.0477, 0.6914, 0.3826], ["Cl", "2i", 0.22, 0.814, 0.9548], ["Cl", "2i", 0.2635, 1.0027, 0.5698]], "relaxed_in": "r²SCAN+rVV10", "starting_structure": "a measured one from the Crystallography Open Database"}, "ground_state": {"method": "r²SCAN+rVV10", "program": "dft", "energy_above_hull_meV_per_atom": 190, "magnetic_order": "none"}, "notes_on_the_results": {"notes": ["By Löwdin's projections, Cl1's p orbital along the axis of Vzz holds 1.63 electrons, and the two across it 1.94 each on average; Cl2's p orbital along the axis of Vzz holds 1.77 electrons, and the two across it 1.91 each on average; Cl3's p orbital along the axis of Vzz holds 1.57 electrons, and the two across it 1.94 each on average. These counts move charge from anions to cations, so they compare only between sites with like neighbours, and to about 0.03 electron. In our tests such counts followed large changes of a gradient, but not always those of about 10%.", "Where the asymmetry is near 1, Vzz's sign and axis say little."]}, "run_times": {"this_property": ["r²SCAN+rVV10 single point with electric field gradients (60 atoms, 60 k-points): 27 s on 16 vCPUs (AMD EPYC).", "r²SCAN+rVV10 single point (60 atoms, 60 k-points): 51 s on 16 vCPUs (AMD EPYC).", "Together these used 21 vCPU-minutes."]}}